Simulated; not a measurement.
{"subject": "Diffusion of one Al adatom on Ru(10-10)", "series": ["Adatoms on Ru(10-10), in which the adatom changes", "Al adatoms on metals' hcp (10-10) faces, in which the substrate's metal changes"], "substrate": "The cell has Ru₆₄ and one adatom, in 10.76 × 8.49 Å at 90°, and is 23.3 Å high. It was cut from the hcp crystal (a = 2.691 Å in PBEsol, and r²SCAN+rVV10's c/a of 1.577), with close-packed rows along x, and its lowest 24 atoms are held. The clean slab was relaxed in each semilocal method, also from one random shake, which found nothing lower by over 0.02 eV. No other reconstruction was tried, whatever the real face does.", "method": {"PBEsol": "Plane-wave PAW in the DFT code, with a cutoff of 420 eV (the middle of a smooth one), 3 × 4 k-points shifted off Γ, Gaussian smearing of 0.15 eV extrapolated to zero, and a dipole correction. Sites and saddles were run without spin, unless a test of each found a lower magnetic state. Each site and saddle is converged to 0.03 eV/Å on DFT's own forces, and each saddle's DFT curvature along its path is negative or nearly zero, unless a doubt says otherwise. Forces had an SCF tolerance of 1e-6 eV an atom, which is looser than the default. Each energy had the default, and the program's search for lower electronic states. In a magnetic slab that search keeps the order of the slab's moments.", "r²SCAN+rVV10": "Converged in the same way at its own lattice constant (+0.2%), with a cutoff of 450 eV. PBEsol's points didn't give its barriers, so it had a search of its own, from those paths.", "RPBE": "Converged in the same way at its own lattice constant (+1.6%), with a cutoff of 420 eV. Its points began at PBEsol's, and it had no search of its own for other sites or paths.", "search": "The learned potential PET-MAD-S v1.6.0, corrected to this case's 35 PBEsol points, proposed the structures. From 10 unlike places it found 1 site and traced 2 paths between sites, and 1 exchange with one surface atom, of which DFT followed the lowest if it came within about 0.6 eV of the hops. Every energy here is DFT's, but which sites a saddle joins, and the stability of each point in other directions, rest on that corrected potential. An exchange that DFT didn't follow can still end far below the adatom's lowest site.", "left_out": "The energies have no zero-point or thermal part, and no spin–orbit coupling. The cell is neutral, and the surface has no defects but those named."}, "known_errors": ["Against 87 measured barriers on flat faces, mostly of metals, r²SCAN+rVV10's median error is 26% (0.08 eV), more often too high than too low, which misses our mark of 20%. Between cases that share an adatom or a substrate and differ by over 0.1 eV, it has the right order in 169 of 186 pairs, with a mean error of 47% of the mean difference. The measurements have errors too, and those of different laboratories sometimes differ severalfold. On the 67 that all three have, the median errors are 25% in r²SCAN+rVV10, 26% in PBEsol and 19% in RPBE.", "Against 26 measured adsorption energies of metal atoms, nearly all on metals, r²SCAN+rVV10's median error is 26% (0.53 eV; always guessing the measured median gives 15%), and it binds too strongly in 21. That misses our mark of 10%.", "A harder search from other starts, begun on another potential, was made for 24 random cases of this sort. It changed none of 31 barriers by over 0.03 eV, and 2 more had a value in only one of the searches. Rearranged structures are only met by chance, and it met one over 0.1 eV below the usual search's lowest in 1 of those cases. In one its lowest site was 1.6 eV (20%) higher.", "In 15 random cases on flat metals, two more layers with a finer k-mesh and more vacuum changed barriers by a mean of 0.01 eV (2% of their mean size) and at most 0.03 eV, and adsorption energies by a mean of 0.04 eV (1% or less of their mean size) and at most 0.14 eV. In 1 case the larger cell gave no barrier. In one more the two cells' lowest sites were unlike structures, 2.8 eV apart.", "In 11 random cases on flat metals, a wider cell changed barriers by a mean of 0.01 eV (3% of their mean size) and at most 0.07 eV, and adsorption energies by a mean of 0.04 eV (1% of their mean size) and at most 0.11 eV. In one more the two cells' lowest sites were unlike structures, 1.1 eV apart."], "meanings": "An adsorption energy is from the clean slab and the free atom, and is negative where the atom binds. A barrier for hopping is the highest saddle on the lowest route that was found from the adatom's lowest site to a copy of it, less that site's energy. A structure counts as rearranged, and not as a site, if an atom of the slab has left its place, or if the adatom lies over 2 Å below where it would touch the slab from above (by covalent radii).", "doubts": ["Some of these results are doubtful; see the notes after them."], "energies_eV": {"barrier for hopping, in the easiest direction": {"r²SCAN+rVV10": 0.38}, "barrier for hopping, in any other direction": {"PBEsol": 1.091, "r²SCAN+rVV10": 1.139, "RPBE": 0.973}, "adsorption energy": {"PBEsol": -5.044, "r²SCAN+rVV10": -5.032, "RPBE": -4.216}}, "not_found": ["PBEsol has no barrier for hopping in the easiest direction, as it didn't converge on a saddle at the top of the path."], "agreement_between_methods": ["The adsorption energy spans 0.828 eV among these 3 methods, or 17% of their mean size.", "They agree on the sign of each energy that more than one of them gives."], "rates_per_second": {"about": "At 25, 100, 250 and 400 °C, for crossing one copy of that saddle from the site that its barrier counts from, by transition-state theory with no tunnelling or recrossing. Every method takes PBEsol's prefactors, which treat the adatom alone, on a held slab, as a quantum harmonic oscillator. The prefactors haven't been checked against measurements, and an error of 0.1 eV in a barrier changes a rate 49-fold at 25 °C and 5.6-fold at 400 °C.", "hopping, in the easiest direction": {"prefactor": "4.3e12, 4.3e12, 4.3e12, 4.3e12 (assumed to be that for hopping in any other direction, so these rates may be tenfold off or more)", "r²SCAN+rVV10": "1.6e6, 3.2e7, 9.3e8, 6.1e9"}, "hopping, in any other direction": {"prefactor": "4.3e12, 4.3e12, 4.3e12, 4.3e12 (from vibrations of 3.9, 6.5 and 8.8 THz at the site, and 5.8 and 9.0 THz across the saddle)", "PBEsol": "1.6e-6, 7.9e-3, 1.3e2, 2.9e4", "r²SCAN+rVV10": "2.4e-7, 1.8e-3, 4.5e1, 1.3e4", "RPBE": "1.5e-4, 3.1e-1, 1.8e3, 2.2e5", "fastest_over_slowest": "6.4e2, 1.7e2, 40, 17"}}, "routes_in_PBEsol": {"barrier for hopping, in any other direction": "The route runs across the close-packed rows. On the corrected potential the route has 1 move, of 4.2 Å, and advances by (0.0, -4.2) Å."}, "sites_and_saddles_in_PBEsol": {"lowest site": {"place": "a long bridge, in the trough", "nearest_neighbours_A": "2 Ru at 2.54, 2 Ru at 2.55", "height_over_the_clean_slab's_outermost_atom_A": 1.44, "most_displaced_atom_of_the_slab": "Ru, by 0.06 Å", "adatom's_Bader_charge_e": 1.13, "adatom's_Hirshfeld_moment_muB": 0.0, "change_in_the_work_function_eV": -0.15, "atoms_around_the_adatom_A": "Al 0.00 0.00 0.00; Ru 0.00 -2.12 -1.40; Ru 0.00 2.12 -1.40; Ru 1.40 0.00 -2.13; Ru -1.40 0.00 -2.13; Ru -2.70 2.13 -1.42; Ru 2.70 2.13 -1.42; Ru 2.70 -2.13 -1.42; Ru -2.70 -2.13 -1.42"}, "saddle of the hop in another direction": {"energy_over_the_lowest_site_eV": 1.091, "place": "a short bridge, on a row", "nearest_neighbours_A": "2 Ru at 2.41", "height_over_the_clean_slab's_outermost_atom_A": 1.98, "most_displaced_atom_of_the_slab": "Ru, by 0.06 Å", "adatom's_Bader_charge_e": 0.96, "adatom's_Hirshfeld_moment_muB": 0.0, "change_in_the_work_function_eV": -0.36, "adatom's_rough_share_of_the_motion_along_the_path": 0.95, "atoms_around_the_adatom_A": "Al 0.00 0.00 0.00; Ru 1.40 -0.01 -1.96; Ru -1.40 -0.01 -1.96; Ru 0.00 2.11 -2.64; Ru 0.00 -2.13 -2.64; Ru 0.00 -0.01 -4.19"}}, "in_the_other_searches": {"r²SCAN+rVV10": {"lowest site": {"place": "a long bridge, in the trough", "nearest_neighbours_A": "4 Ru at 2.54", "size_of_the_adatom's_moment_muB": 0.05}, "saddle of the easiest hop": {"place": "a hollow of the trough", "nearest_neighbours_A": "1 Ru at 2.34", "size_of_the_adatom's_moment_muB": 0.01}}}, "clean_surface": {"work_function_eV": {"PBEsol": 4.86, "r²SCAN+rVV10": 4.87, "RPBE": 4.57}, "top_layer's_d_band_centre_from_the_Fermi_level_eV": {"PBEsol": {"Ru": -1.56}}, "largest_Hirshfeld_moment_of_an_atom_muB": {"PBEsol": 0.0, "r²SCAN+rVV10": 0.99, "RPBE": 0.15}}, "free_atom": {"moment_muB": {"PBEsol": 1.0, "r²SCAN+rVV10": 1.0, "RPBE": 1.0}}, "notes_on_the_results": {"doubts": ["For the lowest site, saddle of the hop in another direction and clean slab, the program warned in RPBE that it couldn't confirm the electronic state as the lowest.", "The clean slab is magnetic in r²SCAN+rVV10 (up to 0.99 μB on an atom) and RPBE (up to 0.15 μB on an atom), but not in PBEsol. That magnetism may be an error of the functional, which its values then carry."]}, "run_times": ["r²SCAN+rVV10 relaxation of a bulk metal in the DFT code (2 atoms): 12 s on 8 vCPUs (AMD EPYC).", "r²SCAN+rVV10 relaxation of a clean slab (64 atoms): 2,455 s on 16 vCPUs (AMD EPYC).", "PBEsol relaxation of a bulk metal in the DFT code (2 atoms): 8 s on 8 vCPUs (AMD EPYC).", "PBEsol relaxation of a clean slab, 2 runs (64 atoms): 76 to 280 s each on 16 vCPUs (AMD EPYC).", "search for sites and paths on the learned potential PET-MAD-S v1.6.0 (65 atoms): 217 s on 8 vCPUs (AMD EPYC).", "PBEsol single points that steer the search in the DFT code, 2 runs (65 atoms): 87 to 197 s each on 16 vCPUs (AMD EPYC, Intel Xeon).", "search for sites and paths on the learned potential PET-MAD-S v1.6.0, corrected to the DFT points so far, 12 runs (65 atoms): 107 to 551 s each on 8 vCPUs (AMD EPYC, Intel Xeon).", "PBEsol points that settle a minimum, and its search for lower states, in the DFT code (65 atoms): 415 s on 16 vCPUs (AMD EPYC).", "PBEsol points that settle a saddle, and its search for lower states, in the DFT code, 4 runs (65 atoms): 146 to 846 s each on 16 vCPUs (AMD EPYC, Intel Xeon).", "PBEsol single point of a clean slab, with the search for lower states, in the DFT code (64 atoms): 304 s on 16 vCPUs (AMD EPYC).", "PBEsol states of a free atom in the DFT code (1 atoms): 65 s on 8 vCPUs (AMD EPYC).", "PBEsol single points for the adatom's vibrations in the DFT code, 2 runs (65 atoms): 190 to 254 s each on 16 vCPUs (AMD EPYC, AMD EPYC 9755).", "r²SCAN+rVV10 single point of a clean slab, with the search for lower states, in the DFT code (64 atoms): 448 s on 16 vCPUs (AMD EPYC).", "r²SCAN+rVV10 states of a free atom in the DFT code (1 atoms): 222 s on 8 vCPUs (AMD EPYC).", "r²SCAN+rVV10 points that settle a minimum, and its search for lower states, in the DFT code, 2 runs (65 atoms): 690 to 738 s each on 16 vCPUs (AMD EPYC).", "r²SCAN+rVV10 points that settle a saddle, and its search for lower states, in the DFT code, 3 runs (65 atoms): 828 to 2,936 s each on 16 vCPUs (AMD EPYC, Intel Xeon).", "r²SCAN+rVV10 single points that steer the search in the DFT code, 3 runs (65 atoms): 171 to 753 s each on 16 vCPUs (AMD EPYC, Intel Xeon).", "RPBE relaxation of a bulk metal in the DFT code (2 atoms): 8 s on 8 vCPUs (AMD EPYC).", "RPBE relaxation of a clean slab, 2 runs (64 atoms): 275 to 700 s each on 16 vCPUs (AMD EPYC).", "RPBE single point of a clean slab, with the search for lower states, in the DFT code (64 atoms): 971 s on 16 vCPUs (AMD EPYC).", "RPBE states of a free atom in the DFT code (1 atoms): 41 s on 8 vCPUs (AMD EPYC).", "RPBE points that settle a minimum, and its search for lower states, in the DFT code (65 atoms): 1,241 s on 16 vCPUs (AMD EPYC).", "RPBE points that settle a saddle, and its search for lower states, in the DFT code (65 atoms): 937 s on 16 vCPUs (AMD EPYC).", "r²SCAN+rVV10 single points that steer the search in the DFT code, 2 runs (65 atoms): 20 s each on one H100.", "r²SCAN+rVV10 points that settle a saddle, and its search for lower states, in the DFT code, 2 runs (65 atoms): 56 to 108 s each on one H100.", "r²SCAN+rVV10 points that settle a minimum, and its search for lower states, in the DFT code (65 atoms): 60 s on one H100."]}